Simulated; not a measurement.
{"formula": "ZnBeS2", "space_group": "Pna2_1", "property": "elastic stiffness", "method": {"name": "r²SCAN, from the stresses under strains of about 1% with the atoms relaxed, at 0 K", "program": "dft", "known_error": "In our tests of r²SCAN on semiconductors and insulators without moments, the bulk modulus was typically 6% from the measured one (167 crystals), and the shear modulus 4%, mostly too high (57)."}, "notes": ["The constants are the independent ones, in Voigt's notation, with x along a and y in the plane of a and b.", "The first three moduli are a polycrystal's, as Hill's means of Reuss's and Voigt's bounds, and they give the sound speeds and the Debye temperature. The hydrostatic bulk modulus is a single crystal's, in the limit of zero pressure. The minimum conductivity is Cahill's estimate of what vibrations alone would carry in the same solid fully disordered, at high temperature, and isn't the crystal's.", "An elastically stable crystal can still have unstable vibrations.", "The remaining notes are on the crystal's structure and ground state.", "The gap in r²SCAN is typically 20 to 30% too narrow, by our tests."], "values": {"bulk_modulus_GPa": 87.2, "shear_modulus_GPa": 49.4, "young_modulus_GPa": 125, "poisson_ratio": 0.26, "elastically_stable": true, "elastic_constants_GPa": {"C11": 154, "C12": 59.0, "C13": 41.3, "C22": 158, "C23": 43.5, "C33": 186, "C44": 42.4, "C55": 41.1, "C66": 49.7}, "density_g_per_cm3": 3.42, "hydrostatic_bulk_modulus_GPa": 87.1, "bulk_modulus_bounds_GPa": [87.1, 87.2], "shear_modulus_bounds_GPa": [48.5, 50.2], "universal_anisotropy_index": 0.18, "bulk_over_shear_modulus": 1.77, "young_moduli_along_x_y_z_GPa": [128, 131, 169], "linear_compressibilities_along_x_y_z_per_TPa": [4.07, 3.82, 3.59], "longitudinal_sound_speed_km_per_s": 6.69, "transverse_sound_speed_km_per_s": 3.8, "mean_sound_speed_km_per_s": 4.22, "debye_temperature_K": 491, "minimum_lattice_thermal_conductivity_W_per_m_K": 1.2}, "structure": {"cell": {"a": 6.238, "b": 7.251, "c": 5.95}, "sites": [["Zn", "4a", 0.0877, 0.1239, 0], ["Be", "4a", 0.077, 0.6255, 0.0015], ["S", "4a", 0.0669, 0.6096, 0.6447], ["S", "4a", 0.0988, 0.1404, 0.6093]], "relaxed_in": "r²SCAN", "starting_structure": "a calculated one from the Alexandria database"}, "ground_state": {"method": "r²SCAN", "program": "dft", "energy_above_hull_meV_per_atom": 14, "magnetic_order": "none"}, "run_times": {"this_property": ["r²SCAN relaxation in a fixed cell for the elastic constants, 6 runs (16 atoms, 72 k-points, 4 steps): 14 to 20 s each on 16 vCPUs (AMD EPYC), summing to 98 s."]}}